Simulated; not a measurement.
{"formula": "Dy3TaO7", "space_group": "C222_1", "property": "electronic permittivity and Born charges", "method": {"name": "HSE06 perturbation theory, with the ions held, on the structure from r²SCAN", "program": "our DFT code", "known_error": "In our tests of HSE06 on 19 crystals without moments, the electronic permittivity was typically 2% from the measured one, and at worst 35% too low, but no tested crystal had 4f in the core."}, "notes": ["The indices and the reflectance, at normal incidence, hold well below the gap and above the vibrations, and the polarisability is by Clausius and Mossotti's relation. A single permittivity is a mean over directions, and the single index and the reflectance follow from the mean electronic permittivity. The principal indices are listed lowest first, and the birefringence is their spread.", "Tensors have x along a and y in the plane of a and b, and a Born tensor is that of the atom at its site's listed position, with a row for each direction of the field. An element's sites are numbered in the structure's order.", "The structure's stability wasn't tested in HSE06.", "The values leave out spin–orbit coupling.", "The remaining notes are on the crystal's structure and ground state.", "Dy is calculated as trivalent, with its 4f electrons held in the core, so their moment and levels are left out. Its PAW file is pslibrary's, regenerated with an added f projector that was set by agreement with VASP.", "The gap in r²SCAN is usually too narrow, but the 4f levels that are left out, above all Pr's and Tb's, can really lie inside a wide gap, and make the real one narrower still.", "The ground state's values with spin–orbit coupling are our DFT code's without it, plus the changes that VASP finds in r²SCAN, since our DFT code can't add it with our PAW files that hold 4f electrons in the core."], "caution": "Some of these results are doubtful; see the notes after them.", "values": {"electronic_permittivity": 3.99, "refractive_index": 2.0, "principal_refractive_indices": [1.973, 2.009, 2.013], "birefringence": 0.04, "reflectance_below_the_gap": 0.111, "electronic_polarisability_Å3_per_formula_unit": 17.4, "electronic_permittivity_tensor": [[4.04, 0, 0], [0, 4.05, 0], [0, 0, 3.89]], "born_charges_e": [{"site": "Dy1", "mean": 3.78, "tensor": [[3.71, 0, 0], [0, 3.54, -0.05], [0, -0.01, 4.08]]}, {"site": "Dy2", "mean": 3.97, "tensor": [[3.85, -0.06, -0.22], [0.14, 4.28, 0.01], [-0.09, -0.07, 3.76]]}, {"site": "Ta", "mean": 6.58, "tensor": [[6.86, 0, 0], [0, 6.54, 0.43], [0, 1.06, 6.35]]}, {"site": "O1", "mean": -2.57, "tensor": [[-2.82, 0, 0.14], [0, -2.43, 0], [0.19, 0, -2.47]]}, {"site": "O2", "mean": -2.73, "tensor": [[-1.63, 0, 0.04], [0, -2.07, 0], [0.03, 0, -4.48]]}, {"site": "O3", "mean": -2.6, "tensor": [[-2.8, 0, 0.21], [0, -2.73, 0], [0.16, 0, -2.26]]}, {"site": "O4", "mean": -2.58, "tensor": [[-2.6, 1.33, -0.27], [1.28, -2.95, 0.29], [-0.33, 0.37, -2.2]]}, {"site": "O5", "mean": -2.61, "tensor": [[-2.91, 0.81, 0.09], [0.78, -2.76, -0.13], [0.26, -0.31, -2.17]]}]}, "structure": {"cell": {"a": 7.511, "b": 10.474, "c": 7.414}, "sites": [["Dy", "4a", 0.0349, 0, 0], ["Dy", "8c", 0.2322, 0.2681, 0.7589], ["Ta", "4a", 0.5019, 0, 0], ["O", "4b", 0, 0.1292, 0.25], ["O", "4b", 0, 0.5685, 0.25], ["O", "4b", 0, 0.861, 0.25], ["O", "8c", 0.1791, 0.3714, 0.0441], ["O", "8c", 0.2054, 0.3773, 0.4759]], "relaxed_in": "r²SCAN", "starting_structure": "a calculated one from the Materials Project"}, "ground_state": {"method": "r²SCAN", "program": "our DFT code", "energy_above_hull_meV_per_atom": 0, "magnetic_order_without_4f_moments": "none"}, "notes_on_the_results": {"notes": ["The field's k-mesh was a little too coarse. So HSE06's response is corrected by two thirds of the change that r²SCAN shows from that mesh to a converged one, since HSE06's electronic permittivity changed by about that share in our tests. Uncorrected, the mean electronic permittivity is 3.93."]}, "run_times": {"this_property": ["Our DFT code, HSE06 single point (22 atoms, 8 k-points): 58 s on 16 vCPUs (AMD EPYC).", "Our DFT code, HSE06 DFPT permittivity and Born charges with their ground state (22 atoms, 8 k-points): 7.5 min on 16 vCPUs (AMD EPYC).", "Our DFT code, r²SCAN DFPT permittivity and Born charges with their ground state, 2 runs (22 atoms): 2.0 min (8 k-points) and 6.7 min (36 k-points, 144-point k-mesh for the field's response in a reduced basis) on 4 vCPUs.", "Together these used 2.8 vCPU-hours."]}}